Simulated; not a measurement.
{"formula": "Na5TlO4", "space_group": "Pbca", "property": "relaxed structure and formation energy", "method": {"name": "r²SCAN", "program": "dft", "known_error": "On oxides and halides in our tests, it missed measured formation enthalpies by 0.07 eV per atom and volumes by 1% on average. Its competing phases and elements may have used any of our builds. Put on one zero, their energies agreed within 0.13 meV per atom in nine of ten, but about one magnetic run in fifty ended in another state."}, "notes": ["A learned potential took the relaxation's first steps, and DFT finished it. No distortion of lower symmetry was looked for, except any that an order of spins or orbitals brings, so the crystal may be unstable against one.", "The values with spin–orbit coupling rest on a further run, with no atom moved. All the others leave it out.", "The hull is built from a list of measured and predicted phases of these elements, in the same method. Most of those were relaxed by a learned potential and then loosely by DFT, which in a few left the potential's cell as it was.", "Without spin–orbit coupling, which lowers free atoms of Tl, Pb, Bi and Po, the cohesive energy is too high.", "A label such as Na1 counts that element's sites, in the structure's order.", "The formation energy is relative to bcc Na, hcp Tl and O₂ molecules.", "The gap in r²SCAN is typically 20 to 30% too narrow, by our tests."], "caution": "Some of these results are doubtful; see the notes after them.", "structure": {"cell": {"a": 10.7, "b": 10.757, "c": 10.726}, "sites": [["Na", "8c", 0.1021, 0.1507, 0.1235], ["Na", "8c", 0.1045, 0.6602, 0.8822], ["Na", "8c", 0.1266, 0.6189, 0.1505], ["Na", "8c", 0.1453, 0.1087, 0.3897], ["Na", "8c", 0.1621, 0.6167, 0.6086], ["Tl", "8c", 0.117, 0.1138, 0.8496], ["O", "8c", 0.0005, 0.2442, 0.96], ["O", "8c", 0.0194, 0.5062, 0.7498], ["O", "8c", 0.2393, 0.2453, 0.753], ["O", "8c", 0.2442, 0.0416, 0.9918]], "relaxed_in": "r²SCAN", "before_relaxation": {"source": "a calculated one from the Materials Project", "space_group": "Pbca", "cell": {"a": 10.679, "b": 10.736, "c": 10.706}, "sites": [["Na", "8c", 0.1022, 0.1506, 0.123], ["Na", "8c", 0.1043, 0.6597, 0.8822], ["Na", "8c", 0.1267, 0.6183, 0.1499], ["Na", "8c", 0.1457, 0.1086, 0.3889], ["Na", "8c", 0.1622, 0.6173, 0.6081], ["Tl", "8c", 0.1169, 0.114, 0.849], ["O", "8c", 0.0005, 0.2448, 0.9603], ["O", "8c", 0.0203, 0.5058, 0.7498], ["O", "8c", 0.2399, 0.2459, 0.7525], ["O", "8c", 0.2443, 0.0415, 0.9919]]}}, "values": {"formation_energy_eV_per_atom": -1.339, "energy_above_hull_meV_per_atom": 0, "cohesive_energy_eV_per_atom": 3.22, "band_gap_eV": 1.6, "gap_is_direct": true, "least_direct_gap_eV": 1.6, "density_g_per_cm3": 4.12, "volume_Å3_per_atom": 15.43, "magnetic_order": "none", "formation_energy_with_spin_orbit_eV_per_atom": -1.335, "band_gap_with_spin_orbit_eV": 1.61, "least_direct_gap_with_spin_orbit_eV": 1.61, "dimensions_of_bonding": 3, "is_polar": false, "nearest_neighbours_Å": {"Tl–O": 2.15, "Na–O": 2.28}, "neighbours": {"Na1, Na2, Na3, Na4 and Na5": "4 O at 2.28 to 2.46 Å [NaO₄, with angles of 91 to 132°]", "Tl": "4 O (1 at 2.15, 2 at 2.19 and 1 at 2.22 Å) [TlO₄, with angles of 100 to 125°]", "O1, O2, O3 and O4": "1 Tl at 2.15 to 2.22 Å and 5 Na at 2.28 to 2.46 Å"}, "shortest_distances_of_other_pairs_Å": {"Na–Na": 2.9, "Na–Tl": 2.97}, "lowest_mixture_of_other_formulas": [{"formula": "Na2O", "space_group": "Fm-3m", "share_of_atoms": 0.6, "formation_energy_eV_per_atom": -1.356, "structure_is_from": "the Materials Project"}, {"formula": "NaTlO2", "space_group": "R-3m", "share_of_atoms": 0.4, "formation_energy_eV_per_atom": -1.212, "structure_is_from": "the Materials Project"}], "energy_above_that_mixture_meV_per_atom": -41}, "notes_on_the_results": {"notes": ["Through their 4 O, Na1, Na2, Na4 and Na5 each share edges with 3 Na and 1 Tl, and corners with 10 Na (Na–O–Na 82 to 175°) and 2 Tl. Through its 4 O, Na3 shares edges with 4 Na, and corners with 8 Na (Na–O–Na 95 to 169°) and 4 Tl. Through its 4 O, Tl shares edges with 4 Na, and corners with 12 Na.", "Learned potentials relaxed some other structures of this formula and put them higher, and DFT didn't calculate them, so one may still be lower. The nearest is in space group Pmmn, and is estimated to lie about 20 meV per atom higher.", "The relaxed crystal is itself among the listed phases, one from the Materials Project, and the Materials Project or the COD lists a sample in its space group.", "No moments survive from a start with parallel spins.", "The band gap is direct, at Γ."]}, "run_times": {"relaxation_and_ground_state": ["The learned potential PET-MAD, first guess at the structure, which DFT may not use (80 atoms): 13 s on 4 vCPUs (AMD EPYC).", "r²SCAN single point, 3 runs (80 atoms): from 21 s (8 k-points) to 47 s (36 k-points) on 16 vCPUs (Intel Xeon), summing to 1.7 min.", "r²SCAN relaxation (80 atoms, 3×3×3 k-mesh, 5 steps): 46 s on 16 vCPUs (Intel Xeon).", "r²SCAN single point with band energies, 2 runs (80 atoms, 3×3×3 k-mesh): 20 s (bands at 4 k-points) and 83 s (bands at 46 k-points) on 16 vCPUs (Intel Xeon).", "r²SCAN+SOC single point with band energies, 2 runs (80 atoms, 8 k-points, bands at 10 k-points): 2.2 to 2.6 min each on 16 vCPUs (Intel Xeon).", "Together these used 2.4 vCPU-hours."]}}